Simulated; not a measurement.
{"formula": "K2Na4Co2O5", "space_group": "P4_2/mnm", "property": "relaxed structure and formation energy", "method": {"name": "r²SCAN+U (U = 2.3 eV on Co)", "program": "dft", "known_error": "On oxides and halides with a U in our tests, it missed measured formation enthalpies by 0.03 eV per atom and volumes by 1% on average. Its competing phases and elements may have used one too. Put on one zero, their energies agreed within 0.13 meV per atom in nine of ten, but about one magnetic run in fifty ended in another state."}, "notes": ["A learned potential took the relaxation's first steps, and DFT finished it. No distortion of lower symmetry was looked for, except any that an order of spins or orbitals brings, so the crystal may be unstable against one.", "The hull is built from a list of measured and predicted phases of these elements, in the same method. Most of those were relaxed by a learned potential and then loosely by DFT, which in a few left the potential's cell as it was.", "The energies of the metals with a U, and of O₂, F₂ and Cl₂, each have a shift that is fitted to measured formation enthalpies.", "A label such as Na1 counts that element's sites, in the structure's order.", "The formation energy is relative to bcc K, bcc Na, Co's fitted energy and O₂'s fitted energy.", "In our tests on oxides, the gap in r²SCAN with a U missed measured ones by 0.5 eV on average, and was about as often too wide as too narrow.", "r²SCAN+U can choose the wrong magnetic order, or give one to a crystal that really has none."], "caution": "Some of these results are doubtful; see the notes after them.", "structure": {"cell": {"a": 6.289, "c": 10.316}, "sites": [["K", "4f", 0.3042, 0.3042, 0], ["Na", "4d", 0, 0.5, 0.25], ["Na", "4e", 0, 0, 0.2207], ["Co", "4g", 0.2139, 0.7861, 0], ["O", "2a", 0, 0, 0], ["O", "8j", 0.2158, 0.2158, 0.3358]], "relaxed_in": "r²SCAN+U (U = 2.3 eV on Co)", "before_relaxation": {"source": "a measured one from the Crystallography Open Database", "space_group": "P4_2/mnm", "cell": {"a": 6.344, "c": 10.303}, "sites": [["K", "4f", 0.3045, 0.3045, 0], ["Na", "4d", 0, 0.5, 0.25], ["Na", "4e", 0, 0, 0.2224], ["Co", "4g", 0.2114, 0.7886, 0], ["O", "2a", 0, 0, 0], ["O", "8j", 0.2155, 0.2155, 0.339]]}}, "values": {"formation_energy_eV_per_atom": -1.413, "energy_above_hull_meV_per_atom": 0, "band_gap_eV": 2.36, "gap_is_direct": true, "least_direct_gap_eV": 2.36, "density_g_per_cm3": 3.0, "volume_Å3_per_atom": 15.69, "magnetic_order": "antiferromagnetic", "kind_of_order_is_decided_in_this_method": true, "net_moment_μB_per_formula_unit": 0.0, "dimensions_of_bonding": 3, "is_polar": false, "nearest_neighbours_Å": {"Co–O": 1.81, "Na–O": 2.26, "K–O": 2.71}, "neighbours": {"K": "5 O (1 at 2.71 and 4 at 3.10 Å) and 2 Co at 3.08 Å [2 more O at 3.55 Å]", "Na1": "4 O at 2.41 Å [NaO₄, with angles of 98 and 137°]", "Na2": "5 O (2 at 2.26, 1 at 2.28 and 2 at 2.59 Å) [distorted NaO₅ trigonal bipyramid]", "Co": "3 O (2 at 1.81 and 1 at 1.90 Å) [CoO₃ trigonal plane]", "O1": "2 Co at 1.90 Å (180° apart), 2 Na at 2.28 Å and 2 K at 2.71 Å", "O2": "1 Co at 1.81 Å, 4 Na (1 at 2.26, 2 at 2.41 and 1 at 2.59 Å) and 2 K at 3.10 Å"}, "shortest_distances_of_other_pairs_Å": {"Na–Co": 2.97, "Na–Na": 3.16, "K–Na": 3.37, "K–K": 3.48, "Co–Co": 3.8}, "lowest_mixture_of_other_formulas": [{"formula": "KNa7Co2O6", "space_group": "C2/m", "share_of_atoms": 0.568, "formation_energy_eV_per_atom": -1.414, "structure_is_by_analogy": true}, {"formula": "K3CoO3", "space_group": "C2/m", "share_of_atoms": 0.276, "formation_energy_eV_per_atom": -1.468, "structure_is_by_analogy": true}, {"formula": "Na10Co4O9", "space_group": "P-1", "share_of_atoms": 0.136, "formation_energy_eV_per_atom": -1.417, "structure_is_from": "the Materials Project"}, {"formula": "Co", "share_of_atoms": 0.02}], "energy_above_that_mixture_meV_per_atom": -12}, "measured": ["Measured at an unlisted temperature: a = 6.344 Å and c = 10.303 Å (Hoppe and Birx, Zeitschrift für anorganische und allgemeine Chemie 557, 171, 1988; COD 1538287). The relaxed volume is 1.6% smaller. In the measured cell, the relaxed fractional coordinates put every atom within 0.04 Å of its measured place.", "Measured: volume 15.95 Å³/atom (diffraction)."], "notes_on_the_results": {"notes": ["Through its 4 O, Na1 shares edges with 4 Na, and corners with 4 Na (Na–O–Na 134°) and 4 Co. Through its 5 O, Na2 shares edges with 4 Na and 2 Co, and corners with 5 Na (Na–O–Na 135 to 180°) and 2 Co. Through its 3 O, Co shares edges with 2 Na, and corners with 6 Na and 1 Co (Co–O–Co 180°). That count leaves out K.", "Another structure of this formula, one from the Materials Project in space group P2_1/c, lies 1 meV per atom below the crystal, which counts as a tie, and has nearly the same volume.", "The relaxed crystal is itself among the listed phases, one from the Materials Project, and the Materials Project or the COD lists a sample in its space group.", "The lowest calculated mixture of competing phases rests on the fitted energy of Co, with which that metal's compounds are usually off by 0.1 eV for each of its atoms, and seldom by over 0.3. Alloys and other metal-rich compounds of Co are left out in r²SCAN+U, and one of them might lower the mixture.", "Occupations of the d shells' natural orbitals, out of 1 for each spin, with U = 2.3 eV on Co: Co, majority 1.00 × 2, 0.99 × 2, 0.93 and minority 0.99, 0.85, 0.22 × 2, 0.11.", "The electrons with a U may settle in several states, and this is the lowest that a search found in this cell.", "The band gap is direct, at Γ. The valence bands are as high at X, to within 0.01 eV."]}, "run_times": {"relaxation_and_ground_state": ["r²SCAN+U single point, 11 runs (26 atoms, spin-polarised): from 18 s (36 k-points) to 33 s (18 k-points, light settings) on 4 vCPUs (AMD EPYC), summing to 4.7 min.", "r²SCAN+U single point, 7 runs (spin-polarised): from 12 s (52 atoms, 8 k-points, light settings) to 47 s (26 atoms, 100 k-points) on 16 vCPUs (AMD EPYC), summing to 2.5 min.", "r²SCAN+U search for the lowest filling of the orbitals, 2 runs (26 atoms, 8 k-points, spin-polarised, light settings): 23 to 92 s each on 4 vCPUs (AMD EPYC).", "r²SCAN+U relaxation, 2 runs (26 atoms, 36 k-points, spin-polarised, 6 steps): 29 to 33 s each on 16 vCPUs (AMD EPYC).", "r²SCAN+U single point (26 atoms, 16 k-points, light settings): 12 s on 4 vCPUs (AMD EPYC).", "r²SCAN+U single point with band energies, 2 runs (26 atoms, 100 k-points, spin-polarised): 38 s (bands at 10 k-points) and 51 s (bands at 39 k-points) on 16 vCPUs (AMD EPYC).", "Together these used 1.8 vCPU-hours."]}}